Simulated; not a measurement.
{"formula": "C17H14O3S2", "space_group": "P-1", "property": "relaxed structure and formation energy", "method": {"name": "r²SCAN+rVV10", "program": "dft", "known_error": "On molecular and organic crystals with hydrogen in our tests, none with a Hubbard U, it put 14 formation energies 0.1 eV per atom below their measured enthalpies, and made volumes 5% too small, on average. Its competing phases and elements may have used any of our builds. Put on one zero, their energies agreed within 0.13 meV per atom in nine of ten, but about one magnetic run in fifty ended in another state."}, "notes": ["The hull is built from a list of measured and predicted phases of these elements, in the same method. Most of those were relaxed by a learned potential and then loosely by DFT, which in a few left the potential's cell as it was.", "The formation energy leaves out zero-point energy, which matters with so much hydrogen.", "The cohesive energy is relative to free atoms, and not to free molecules.", "An organic compound can lie far above the hull and still keep, since its bonds change only over high barriers.", "The groups are judged by their atoms' distances, and leave out bonds to metals.", "A label such as C1 counts that element's sites, in the structure's order.", "The formation energy is relative to graphite, H₂ molecules, O₂ molecules and orthorhombic S₈.", "Our list of phases has no other structure of this formula, so none was compared.", "In a crystal of molecules, the gap in r²SCAN+rVV10 was typically 35 to 45% narrower than by G₀W₀ in our tests."], "structure": {"cell": {"a": 5.454, "b": 11.68, "c": 12.248, "alpha": 113.89, "beta": 93.65, "gamma": 95.05}, "sites": [["C", "2i", 0.0084, 0.4264, 0.3394], ["C", "2i", 0.0355, 0.2876, 0.7005], ["C", "2i", 0.0502, 0.7034, 0.7222], ["C", "2i", 0.0768, 0.3847, 0.817], ["C", "2i", 0.1062, 0.2276, 0.1963], ["C", "2i", 0.1447, 0.9649, 0.8479], ["C", "2i", 0.1664, 0.7203, 0.388], ["C", "2i", 0.1884, 0.1917, 0.672], ["C", "2i", 0.2227, 0.4893, 0.323], ["C", "2i", 0.2632, 0.3852, 0.8991], ["C", "2i", 0.2552, 0.8028, 0.0747], ["C", "2i", 0.2868, 0.6261, 0.3949], ["C", "2i", 0.3197, 0.29, 0.178], ["C", "2i", 0.3781, 0.419, 0.2412], ["C", "2i", 0.3768, 0.191, 0.7532], ["C", "2i", 0.4166, 0.2892, 0.8677], ["C", "2i", 0.4779, 0.1668, 0.4301], ["H", "2i", 0.0403, 0.5405, 0.1558], ["H", "2i", 0.1139, 0.5203, 0.5976], ["H", "2i", 0.1213, 0.9563, 0.7555], ["H", "2i", 0.119, 0.7749, -0.0031], ["H", "2i", 0.1492, 0.0628, 0.9105], ["H", "2i", 0.1618, 0.1154, 0.583], ["H", "2i", 0.1609, 0.8166, 0.1544], ["H", "2i", 0.2172, 0.749, 0.7066], ["H", "2i", 0.2922, 0.4599, 0.9889], ["H", "2i", 0.3178, 0.9304, 0.8642], ["H", "2i", 0.3679, 0.891, 0.0892], ["H", "2i", 0.4377, 0.236, 0.1132], ["H", "2i", 0.4908, 0.1148, 0.7263], ["H", "2i", 0.4556, 0.5338, 0.774], ["O", "2i", 0.0622, 0.1019, 0.129], ["O", "2i", 0.3388, 0.0896, 0.3465], ["O", "2i", 0.4024, 0.7014, 0.0471], ["S", "2i", 0.2766, 0.8723, 0.4957], ["S", "2i", 0.465, 0.3315, 0.4934]], "relaxed_in": "r²SCAN+rVV10", "before_relaxation": {"source": "a measured one from the Crystallography Open Database", "space_group": "P-1", "cell": {"a": 5.497, "b": 11.779, "c": 12.565, "alpha": 113.35, "beta": 94.11, "gamma": 94.86}, "sites": [["C", "2i", 0.0119, 0.4289, 0.3421], ["C", "2i", 0.0346, 0.2856, 0.6994], ["C", "2i", 0.0453, 0.6993, 0.7202], ["C", "2i", 0.0724, 0.3811, 0.8122], ["C", "2i", 0.1082, 0.2359, 0.199], ["C", "2i", 0.1357, 0.9584, 0.8478], ["C", "2i", 0.1669, 0.7218, 0.3886], ["C", "2i", 0.1889, 0.1921, 0.6728], ["C", "2i", 0.2213, 0.4929, 0.3265], ["C", "2i", 0.2582, 0.3822, 0.8934], ["C", "2i", 0.2629, 0.8026, 0.0744], ["C", "2i", 0.283, 0.6289, 0.3973], ["C", "2i", 0.3172, 0.2995, 0.1818], ["C", "2i", 0.3744, 0.4265, 0.2454], ["C", "2i", 0.376, 0.1919, 0.7535], ["C", "2i", 0.411, 0.2878, 0.8644], ["C", "2i", 0.4853, 0.1678, 0.4319], ["H", "2i", 0.0304, 0.5543, 0.1669], ["H", "2i", 0.094, 0.5265, 0.6037], ["H", "2i", 0.1083, 0.9527, 0.7678], ["H", "2i", 0.1428, 0.785, 0.0066], ["H", "2i", 0.1486, 0.0459, 0.9028], ["H", "2i", 0.1653, 0.1264, 0.5971], ["H", "2i", 0.1763, 0.8108, 0.1422], ["H", "2i", 0.1876, 0.7421, 0.7079], ["H", "2i", 0.2819, 0.4475, 0.9693], ["H", "2i", 0.2882, 0.9245, 0.8578], ["H", "2i", 0.3686, 0.8803, 0.0913], ["H", "2i", 0.4208, 0.2553, 0.1262], ["H", "2i", 0.4784, 0.1272, 0.733], ["H", "2i", 0.4818, 0.531, 0.7661], ["O", "2i", 0.0659, 0.1113, 0.1304], ["O", "2i", 0.3495, 0.0923, 0.3496], ["O", "2i", 0.4106, 0.7023, 0.0498], ["S", "2i", 0.2759, 0.8725, 0.4929], ["S", "2i", 0.4722, 0.3303, 0.4915]]}}, "values": {"formation_energy_eV_per_atom": -0.123, "energy_above_hull_meV_per_atom": 215, "cohesive_energy_eV_per_atom": 5.08, "band_gap_eV": 2.94, "gap_is_direct": false, "least_direct_gap_eV": 3.04, "density_g_per_cm3": 1.55, "volume_Å3_per_atom": 9.81, "magnetic_order": "none", "covalent_groups_of_non_metals_per_formula_unit": {"C17H14O3S2": 1}, "dimensions_of_bonding": 0, "is_polar": false, "nearest_neighbours_Å": {"C–H": 1.08, "C–O": 1.21, "C–C": 1.36, "C–S": 1.75}, "neighbours": {"C1, C3, C4, C8, C10, C13, C14 and C15": "1 H at 1.08 Å and 2 C at 1.38 to 1.41 Å (C–C–C 119 to 122°)", "C2 and C9": "3 C at 1.39 to 1.47 Å", "C5 and C16": "1 O at 1.35 Å and 2 C at 1.39 to 1.40 Å", "C6 and C11": "3 H at 1.09 to 1.10 Å and 1 O at 1.42 to 1.43 Å", "C7 and C12": "2 C at 1.36 to 1.47 Å (127 to 129° apart) and 1 S at 1.75 Å", "C17": "1 O at 1.21 Å and 2 S at 1.77 Å", "H1, H2, H3, H4, H5, H6, H7, H8, H9, H10, H11, H12, H13 and H14": "1 C at 1.08 to 1.10 Å", "O1 and O3": "2 C at 1.35 to 1.43 Å (117° apart)", "O2": "1 C at 1.21 Å", "S1 and S2": "2 C at 1.75 to 1.77 Å (98° apart)"}, "lowest_mixture_of_other_formulas": [{"formula": "C", "share_of_atoms": 0.417}, {"formula": "CH4", "space_group": "I-43m", "share_of_atoms": 0.278, "formation_energy_eV_per_atom": -0.258, "structure_is_from": "the Materials Project"}, {"formula": "H2O", "space_group": "R-3", "share_of_atoms": 0.25, "formation_energy_eV_per_atom": -1.067, "structure_is_from": "the Materials Project"}, {"formula": "S", "share_of_atoms": 0.056}], "energy_above_that_mixture_meV_per_atom": 215}, "measured": ["Measured at 100 K: a = 5.497 Å, b = 11.779 Å, c = 12.565 Å, α = 113.35°, β = 94.11° and γ = 94.86° (Chandrasekaran et al., Inorganic chemistry, 2014; COD 4340822). The relaxed volume is 4.5% smaller. In the measured cell, the relaxed fractional coordinates put every atom but H within 0.11 Å of its measured place, and every H within 0.26 Å. A measured place of H is often rough, above all where it was found with X-rays, which hardly see H and put it too near the atom that it is bonded to."], "notes_on_the_results": {"notes": ["DFT reaches this structure both by itself and after a learned potential has taken the relaxation's first steps. No distortion of lower symmetry was looked for, except any that an order of spins or orbitals brings, so the crystal may be unstable against one.", "The strongest bonds, judged by their lengths, form separate C₁₇H₁₄O₃S₂ groups, and the shortest contact between those is H–H at 2.33 Å. Between atoms other than H it is O–O at 3.04 Å.", "No moments survive from a start with parallel spins.", "The band gap is indirect, from the zone-boundary point k = (0, 0, 0.5) to the zone-boundary point k = (0.5, −0.5, 0). The least direct gap lies at a point near k = (0.23, −0.4, 0.58). Here k is in the reciprocal axes of the conventional cell."]}, "run_times": {"relaxation_and_ground_state": ["The learned potential PET-MAD, first guess at the structure, which DFT may not use (72 atoms): 38 s on 4 vCPUs (AMD EPYC).", "r²SCAN+rVV10 single point, 2 runs (72 atoms, 16 k-points, spin-polarised): 31 to 38 s each on 16 vCPUs (Intel Xeon).", "r²SCAN+rVV10 relaxation, 5 runs (72 atoms): from 16 s (16 k-points, 2 steps) to 99 s (16 k-points, 14 steps) on 16 vCPUs (Intel Xeon), summing to 3.8 min.", "r²SCAN+rVV10 single point with band energies, 3 runs (72 atoms, 16 k-points): from 30 s (bands at 30 k-points) to 84 s (bands at 87 k-points) on 16 vCPUs (Intel Xeon), summing to 2.8 min.", "Together these used 2.1 vCPU-hours."]}}